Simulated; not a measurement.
{"series": "decomposition of an adsorbed fragment, as the face changes (reaction: CH₃* → CH₂* + H*; crystal: GaN; cover of the other sites: none; other atom's group: H; at two bonded surface atoms (Ga–CH₃ and N–H))", "what_changes": "the face", "about": "These values are gathered from the members' own records, and the series may have further members that aren't given here. A pair of members is compared in the methods that have both. The methods disagree on it if two put it in opposite orders, each by more than any stated margin, and it's otherwise too close to tell if one is within that margin. Signs are counted likewise. A percentage is null where the mean size is within the margin. Agreement between methods doesn't show that they're right.", "quantities": [{"quantity": "the barrier from the lowest earlier minimum on the surface to the saddle, in eV", "methods_and_checks": ["Plane-wave PAW DFT on slabs in the DFT code, with no zero-point terms. A learned potential proposed the structures, r²SCAN+rVV10 converged them, and any other method is a single point on those. This sort of step missed our check against measurements. Against a barrier that we estimated from the measured lifetime of SiH₃ on Si(001) and an assumed prefactor, with zero-point terms added and the lowest of our mechanisms, r²SCAN+rVV10 was 0.34 eV too low (36% of its size). On the same structures the error was 0.34 eV (37%) in HSE06-D3(BJ), 0.53 eV (56%) in rev-vdW-DF2, 0.40 eV (43%) in RPBE. RPBE has no dispersion term, so can put a state that dispersion binds, as it does a large adsorbed molecule, far too high. The methods' agreement is therefore also counted without it."], "members": [{"member": "(10-10)", "r²SCAN+rVV10": 2.32, "HSE06-D3(BJ)": 2.38, "rev-vdW-DF2": 2.24, "RPBE": 2.35, "ωB97M-V": 2.52}, {"member": "(11-20)", "note": "Its own record lists a doubt.", "r²SCAN+rVV10": 2.26, "HSE06-D3(BJ)": 2.29, "rev-vdW-DF2": 2.08, "RPBE": 2.18}], "agreement": {"margin": 0.03, "all methods but RPBE": {"on_each_member's_sign": {"agree": 2, "disagree": 0}, "on_each_pair's_order": {"agree": 1, "disagree": 0}}, "all methods": {"on_each_member's_sign": {"agree": 2, "disagree": 0}, "on_each_pair's_order": {"agree": 1, "disagree": 0}}, "HSE06-D3(BJ) against r²SCAN+rVV10": {"on_each_member's_sign": {"agree": 2, "disagree": 0}, "on_each_pair's_order": {"agree": 1, "disagree": 0}, "mean_difference": 0.045, "mean_absolute_difference_as_percent_of_the_mean_size": 2.0, "mean_absolute_difference_in_changes_between_members_as_percent_of_their_mean_size": 50.0}, "rev-vdW-DF2 against r²SCAN+rVV10": {"on_each_member's_sign": {"agree": 2, "disagree": 0}, "on_each_pair's_order": {"agree": 1, "disagree": 0}, "mean_difference": -0.13, "mean_absolute_difference_as_percent_of_the_mean_size": 5.7, "mean_absolute_difference_in_changes_between_members_as_percent_of_their_mean_size": 166.7}, "RPBE against r²SCAN+rVV10": {"on_each_member's_sign": {"agree": 2, "disagree": 0}, "on_each_pair's_order": {"agree": 1, "disagree": 0}, "mean_difference": -0.025, "mean_absolute_difference_as_percent_of_the_mean_size": 2.4, "mean_absolute_difference_in_changes_between_members_as_percent_of_their_mean_size": 183.3}}}, {"quantity": "the largest rise on the whole way from the reactants to the products, any desorption included, in eV", "methods_and_checks": ["Plane-wave PAW DFT on slabs in the DFT code, with no zero-point terms. A learned potential proposed the structures, r²SCAN+rVV10 converged them, and any other method is a single point on those. This sort of step missed our check against measurements. Against a barrier that we estimated from the measured lifetime of SiH₃ on Si(001) and an assumed prefactor, with zero-point terms added and the lowest of our mechanisms, r²SCAN+rVV10 was 0.34 eV too low (36% of its size). On the same structures the error was 0.34 eV (37%) in HSE06-D3(BJ), 0.53 eV (56%) in rev-vdW-DF2, 0.40 eV (43%) in RPBE. RPBE has no dispersion term, so can put a state that dispersion binds, as it does a large adsorbed molecule, far too high. The methods' agreement is therefore also counted without it."], "members": [{"member": "(10-10)", "r²SCAN+rVV10": 2.32, "HSE06-D3(BJ)": 2.38, "rev-vdW-DF2": 2.24, "RPBE": 2.35, "ωB97M-V": 2.52}, {"member": "(11-20)", "note": "Its own record lists a doubt.", "r²SCAN+rVV10": 2.26, "HSE06-D3(BJ)": 2.29, "rev-vdW-DF2": 2.08, "RPBE": 2.18}], "agreement": {"margin": 0.03, "all methods but RPBE": {"on_each_member's_sign": {"agree": 2, "disagree": 0}, "on_each_pair's_order": {"agree": 1, "disagree": 0}}, "all methods": {"on_each_member's_sign": {"agree": 2, "disagree": 0}, "on_each_pair's_order": {"agree": 1, "disagree": 0}}, "HSE06-D3(BJ) against r²SCAN+rVV10": {"on_each_member's_sign": {"agree": 2, "disagree": 0}, "on_each_pair's_order": {"agree": 1, "disagree": 0}, "mean_difference": 0.045, "mean_absolute_difference_as_percent_of_the_mean_size": 2.0, "mean_absolute_difference_in_changes_between_members_as_percent_of_their_mean_size": 50.0}, "rev-vdW-DF2 against r²SCAN+rVV10": {"on_each_member's_sign": {"agree": 2, "disagree": 0}, "on_each_pair's_order": {"agree": 1, "disagree": 0}, "mean_difference": -0.13, "mean_absolute_difference_as_percent_of_the_mean_size": 5.7, "mean_absolute_difference_in_changes_between_members_as_percent_of_their_mean_size": 166.7}, "RPBE against r²SCAN+rVV10": {"on_each_member's_sign": {"agree": 2, "disagree": 0}, "on_each_pair's_order": {"agree": 1, "disagree": 0}, "mean_difference": -0.025, "mean_absolute_difference_as_percent_of_the_mean_size": 2.4, "mean_absolute_difference_in_changes_between_members_as_percent_of_their_mean_size": 183.3}}}, {"quantity": "the reaction energy, in eV", "methods_and_checks": ["Plane-wave PAW DFT on slabs in the DFT code, with no zero-point terms. A learned potential proposed the structures, r²SCAN+rVV10 converged them, and any other method is a single point on those. This sort of step missed our check against measurements. Against a barrier that we estimated from the measured lifetime of SiH₃ on Si(001) and an assumed prefactor, with zero-point terms added and the lowest of our mechanisms, r²SCAN+rVV10 was 0.34 eV too low (36% of its size). On the same structures the error was 0.34 eV (37%) in HSE06-D3(BJ), 0.53 eV (56%) in rev-vdW-DF2, 0.40 eV (43%) in RPBE. RPBE has no dispersion term, so can put a state that dispersion binds, as it does a large adsorbed molecule, far too high. The methods' agreement is therefore also counted without it."], "members": [{"member": "(10-10)", "r²SCAN+rVV10": 0.16, "HSE06-D3(BJ)": 0.17, "rev-vdW-DF2": 0.1, "RPBE": 0.18, "ωB97M-V": 0.17}, {"member": "(11-20)", "note": "Its own record lists a doubt.", "r²SCAN+rVV10": 0.45, "HSE06-D3(BJ)": 0.47, "rev-vdW-DF2": 0.33, "RPBE": 0.56}], "agreement": {"margin": 0.03, "all methods but RPBE": {"on_each_member's_sign": {"agree": 2, "disagree": 0}, "on_each_pair's_order": {"agree": 1, "disagree": 0}}, "all methods": {"on_each_member's_sign": {"agree": 2, "disagree": 0}, "on_each_pair's_order": {"agree": 1, "disagree": 0}}, "HSE06-D3(BJ) against r²SCAN+rVV10": {"on_each_member's_sign": {"agree": 2, "disagree": 0}, "on_each_pair's_order": {"agree": 1, "disagree": 0}, "mean_difference": 0.015, "mean_absolute_difference_as_percent_of_the_mean_size": 4.9, "mean_absolute_difference_in_changes_between_members_as_percent_of_their_mean_size": 3.4}, "rev-vdW-DF2 against r²SCAN+rVV10": {"on_each_member's_sign": {"agree": 2, "disagree": 0}, "on_each_pair's_order": {"agree": 1, "disagree": 0}, "mean_difference": -0.09, "mean_absolute_difference_as_percent_of_the_mean_size": 29.5, "mean_absolute_difference_in_changes_between_members_as_percent_of_their_mean_size": 20.7}, "RPBE against r²SCAN+rVV10": {"on_each_member's_sign": {"agree": 2, "disagree": 0}, "on_each_pair's_order": {"agree": 1, "disagree": 0}, "mean_difference": 0.065, "mean_absolute_difference_as_percent_of_the_mean_size": 21.3, "mean_absolute_difference_in_changes_between_members_as_percent_of_their_mean_size": 31.0}}}]}